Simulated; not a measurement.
{"formula": "Cs2PuCl4F2", "space_group": "C2/m", "property": "magnetic ground state among collinear orders", "method": {"name": "r²SCAN+rVV10", "program": "dft", "known_error": "On compounds of Ce, Yb and the actinides in our tests, it told rightly whether a magnet has a net moment or is an antiferromagnet in 29 of 41, and gave moments to 30 of 43 that have no magnetic order."}, "notes": ["The moments are spins alone, and a site's is that within a sphere whose radius is about 0.4 of its atom's shortest bond.", "The values with spin–orbit coupling rest on a further run, with no atom moved and the spins started along c. All the others leave it out. A small change in an actinide's spin doesn't show that the coupling matters little.", "A partly filled 5f shell has several states in r²SCAN, and a calculation can end in one that is up to 0.1 eV per atom above the lowest, with another gap and another ranking of the magnetic orders.", "The moments on plutonium are the spins alone, without the orbital moment, which opposes the spin and is usually as large or larger. The real moments on plutonium, and their order, may be quite different, or they may vanish.", "r²SCAN puts the filled 5f levels of plutonium too high and the empty ones too low, so the real gap may be much wider than r²SCAN's, as it was by 1.5 to 2 eV in our tests of three dioxides.", "With spin–orbit coupling a gap in r²SCAN+rVV10 is usually too narrow, so it needn't be nearer the real one than the gap without."], "caution": "Some of these results are doubtful; see the notes after them.", "structure": {"cell": {"a": 11.851, "b": 7.609, "c": 5.807, "beta": 99.82}, "sites": [["Cs", "4i", 0.3341, 0, 0.6776], ["Pu", "2a", 0, 0, 0], ["Cl", "8j", 0.099, 0.2537, 0.7983], ["F", "4i", 0.1397, 0, 0.2732]], "relaxed_in": "r²SCAN+rVV10", "starting_structure": "a calculated one, made by putting other elements into a structure from the Materials Project or the Crystallography Open Database and relaxing it with the learned potential PET-OMat"}, "values": {"magnetic_order": "ferromagnetic", "kind_of_order_is_decided_in_this_method": false, "net_moment_μB_per_formula_unit": 4.0, "magnetisation_T": 0.18, "site_moments_μB": {"Pu": 3.46}, "with_spin_orbit": {"sizes_of_spin_moments_μB": {"Pu": 3.27}, "net_spin_moment_μB_per_formula_unit": 3.84}, "without_it_on_the_same_k_points": {"sizes_of_spin_moments_μB": {"Pu": 3.46}, "net_spin_moment_μB_per_formula_unit": 4.0}, "list_of_orders": [{"order": "parallel spins", "energy_meV_per_magnetic_atom": 0}, {"order": "spins opposed in all of the Pu–Pu pairs at 5.81 Å and none at 7.04 Å", "energy_meV_per_magnetic_atom": 0.0}, {"order": "spins opposed in none of the Pu–Pu pairs at 5.81 Å and all at 7.04 Å", "energy_meV_per_magnetic_atom": 0.0}, {"order": "spins opposed in all of the Pu–Pu pairs at 5.81 Å and all at 7.04 Å", "energy_meV_per_magnetic_atom": 0.1}]}, "ground_state": {"method": "r²SCAN+rVV10", "program": "dft", "energy_above_hull_meV_per_atom": 38}, "notes_on_the_results": {"notes": ["By their coarse meshes of k-points, the list's energies can be several meV off.", "The lowest orders that were compared lie within 1 meV per magnetic atom of each other, so in this method the crystal would order only below about 10 K, if at all, unless other pairs of spins couple more strongly.", "The magnetic order is undecided, since the lowest states are too close to rank with confidence. One of them has opposed spins and no net moment, and the values are for another.", "This is the lowest state found from six collinear starts. The list's distances and energies, per Pu, are from rougher runs with fewer k-points, on the structure relaxed from parallel spins. With the full k-points, and relaxed only where that promised a gain, the best other state lies within 0.1 meV per Pu of it. The list leaves out further states, from +0.1 up."]}}